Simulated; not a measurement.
{"formula": "C28H24CoN4O10", "space_group": "P-1", "property": "altermagnetism and spin splitting", "method": {"name": "r²SCAN+rVV10", "program": "dft", "known_error": "Its classing of a given order agreed with a second analysis for all 137 antiferromagnets in our tests, so it is as sure as the calculated order and structure."}, "notes": ["In the calculated order, spins are opposed in all of the Co–Co pairs at 7.24 Å and in none at 9.05 Å. The real crystal's pattern can be another.", "The remaining notes are on the crystal's structure and ground state.", "Without a U, the gap in r²SCAN+rVV10 of a compound with moments on an open d shell can be several times too narrow.", "r²SCAN+rVV10 can choose the wrong magnetic order, or give one to a crystal that really has none."], "values": {"is_altermagnet": false, "largest_spin_moment_within_a_sphere_μB": 2.57}, "structure": {"cell": {"a": 7.235, "b": 9.048, "c": 9.824, "alpha": 81.29, "beta": 81.98, "gamma": 77.67}, "sites": [["N", "2i", 0.1085, 0.6976, 0.1715], ["N", "2i", 0.3759, 0.3829, 0.8552], ["H", "2i", -0.0005, 0.3637, 0.3109], ["H", "2i", 0.08, 0.5113, 0.085], ["H", "2i", 0.0826, 0.7407, 0.5048], ["H", "2i", 0.0961, 0.1237, 0.179], ["H", "2i", 0.1573, 0.8692, 0.2684], ["H", "2i", 0.1741, 0.0215, 0.4384], ["H", "2i", 0.2349, 0.1756, 0.0476], ["H", "2i", 0.3364, 0.1814, 0.799], ["H", "2i", 0.4198, 0.5898, 0.8965], ["H", "2i", 0.4185, 0.2556, 0.5495], ["H", "2i", 0.4346, 0.0696, 0.2548], ["H", "2i", 0.5118, 0.6785, 0.6518], ["Co", "1a", 0, 0, 0], ["C", "2i", 0.0258, 0.5399, 0.4318], ["C", "2i", 0.0308, 0.4758, 0.3096], ["C", "2i", 0.0745, 0.6841, 0.4166], ["C", "2i", 0.0712, 0.5555, 0.1823], ["C", "2i", 0.1165, 0.7593, 0.2875], ["C", "2i", 0.1944, 0.9435, 0.7127], ["C", "2i", 0.3174, 0.011, 0.4648], ["C", "2i", 0.3538, 0.9707, 0.6029], ["C", "2i", 0.3777, 0.2895, 0.7588], ["C", "2i", 0.424, 0.5215, 0.8143], ["C", "2i", 0.4234, 0.3346, 0.6205], ["C", "2i", 0.4736, 0.5677, 0.6767], ["C", "2i", 0.4627, 0.04, 0.3623], ["C", "2i", 0.4741, 0.476, 0.5736], ["O", "2i", 0.0743, 0.8734, 0.6854], ["O", "2i", 0.1384, 0.7736, 0.0489], ["O", "2i", 0.1845, 0.0877, 0.0989], ["O", "2i", 0.1908, -0.0016, 0.8243], ["O", "2i", 0.3252, 0.3422, 0.9851]], "relaxed_in": "r²SCAN+rVV10", "starting_structure": "a measured one from the Crystallography Open Database"}, "ground_state": {"method": "r²SCAN+rVV10", "program": "dft", "energy_above_hull_meV_per_atom": 295, "magnetic_order": "antiferromagnetic"}, "notes_on_the_results": {"notes": ["It isn't an altermagnet, since a translation takes one spin's atoms to the other's, which makes the two spins' bands the same at every k-point. None of the orders that were searched is one."]}}